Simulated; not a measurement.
{"formula": "YTi6Sn4", "space_group": "R-3m", "property": "plasma frequency and Fermi velocity", "method": {"name": "r²SCAN", "program": "The DFT code and BoltzTraP2 26.3.1", "known_error": "In our tests on 28 metals, its plasma frequencies missed the measured ones by 13% in the median and were mostly too high, most of all in the magnets Fe and FeSn, at 1.7 and 2.6 times the measured."}, "notes": ["BoltzTraP2 interpolated the bands from 1887 irreducible k-points. The sums over the Fermi surface are at 300 K, without spin–orbit coupling. The plasma frequency is Drude's, unscreened. All electrons are taken to have one mean free path λ, which isn't calculated. Correlations that make electrons heavier are left out.", "These are the figures of the magnetic order that is given, and can change much with that order.", "The remaining notes are on the crystal's structure and ground state.", "r²SCAN can give a metal moments that are too large, or that the real one lacks, and can choose the wrong order."], "values": {"plasma_frequency_eV": 2.48, "rms_fermi_velocity_1e5_m_per_s": 2.8, "resistivity_times_mean_free_path_1e-16_ohm_m2": 24.3, "lowest_plasma_frequency_eV": 1.83, "highest_plasma_frequency_eV": 2.75, "resistivity_times_mean_free_path_along_best_axis_1e-16_ohm_m2": 20.5, "resistivity_times_mean_free_path_along_worst_axis_1e-16_ohm_m2": 38.6, "spin_polarisation_of_current_percent": -27}, "structure": {"cell": {"a": 5.808, "c": 22.867}, "sites": [["Y", "3a", 0, 0, 0], ["Ti", "18h", 0.161, 0.839, 0.4379], ["Sn", "6c", 0, 0, 0.1288], ["Sn", "6c", 0, 0, 0.332]], "relaxed_in": "r²SCAN", "starting_structure": "a calculated one from the Open Quantum Materials Database"}, "ground_state": {"method": "r²SCAN", "program": "dft", "energy_above_hull_meV_per_atom": 0, "magnetic_order": "ferromagnetic"}, "notes_on_the_results": {"notes": ["The plasma frequency is 2.75 eV in the ab plane and 1.83 along c, with a root mean square of 2.48.", "The resistivity times λ is 20.5 × 10⁻¹⁶ Ω m² in the ab plane and 38.6 along c, with a harmonic mean of 24.3.", "The mean plasma frequency is 1.50 eV for the majority spin and 1.98 eV for the minority spin, which add in squares. In these sums the two spins have 0.17 and 0.44 states per eV and atom, with root-mean-square velocities of 3.18 and 2.64 × 10⁵ m/s. With one relaxation time, the current's spin polarisation is 27%, in favour of the minority spin."]}, "run_times": {"this_property": ["r²SCAN single point with band energies, 3 runs (11 atoms, 784 k-points, spin-polarised): from 33 s (bands at 40 k-points) to 54 s (bands at 320 k-points) on 16 vCPUs (AMD EPYC), summing to 2.0 min.", "BoltzTraP2, band interpolation and Boltzmann transport, 4 runs (11 atoms): from 5 s (16 bands, 40 irreducible k-points) to 26 s (17 bands, 1,887 irreducible k-points) on 4 vCPUs (AMD EPYC), summing to 46 s.", "r²SCAN single point with band energies, 6 runs (11 atoms, 784 k-points, spin-polarised): from 53 s (bands at 320 k-points) to 78 s (bands at 629 k-points) on 16 vCPUs (AMD EPYC), summing to 6.3 min.", "Together these used 2.3 vCPU-hours."]}}